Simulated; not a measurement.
{"formula": "Ba3GaSn3", "space_group": "C2/m", "property": "orbital make-up of the electronic states", "method": {"name": "r²SCAN, with Löwdin's projections of the states", "program": "our DFT code", "known_error": "In our tests on 61 crystals, our DFT code and VASP agreed within 0.05 eV on a centre and 1 point on a share nine times in ten, but another choice of orbitals often changes a share by 10 to 60% of itself, and typically moves a centre by 0.1 eV, or by 0.3 for an early metal's d and 0.7 for a metal's p."}, "notes": ["Our DFT code projects the states on free atoms' orbitals, made orthogonal by Löwdin's method, and our own script averages over energy, so counts and shares are approximate.", "A shell's centre is the mean energy of the middle 80% of its filled states, over all its element's atoms, and its marks are the means around their 10% and 90% points. Its count includes its share of the bonds, so a formally empty shell has one too.", "Energies are from the Fermi level, and states are counted down to −17 eV. A shell may have gaps between its marks, so its centre is a mean and needn't be a level. Weight in a distant band can pull a mark far out, and the centre too.", "Densities of states are of both spins, and are converged to about 5%, except beside narrow peaks and in dips. Those at the Fermi level are averaged over about 0.1 eV, so beside a steep edge they take in its tail.", "The rest of the states lies in shells that aren't named, such as most elements' outer s, or in no orbital, as between the atoms. Most metals' empty p shells aren't projected on, so their neighbours' counts and shares take in part of that weight.", "The empty d shell of Ba is projected on for the shares, and not for the counts.", "The d shell of Ba is wide enough to take in part of the neighbours' states, so its weight at the Fermi level can be too high.", "These states are calculated without spin–orbit coupling, which would split Ba 5p and Sn 5p."], "values": {"filled_shells": {"Ba 5p": {"electrons_per_atom": 6.0, "centre_eV": -14.17, "lower_mark_eV": -14.4, "upper_mark_eV": -14.0}, "Ga 4s": {"electrons_per_atom": 1.3, "centre_eV": -6.35, "lower_mark_eV": -9.0, "upper_mark_eV": -3.2}, "Ga 4p": {"electrons_per_atom": 2.4, "centre_eV": -2.97, "lower_mark_eV": -8.2, "upper_mark_eV": -0.9}, "Sn 5s": {"electrons_per_atom": 1.6, "centre_eV": -7.09, "lower_mark_eV": -8.7, "upper_mark_eV": -4.0}, "Sn 5p": {"electrons_per_atom": 3.4, "centre_eV": -1.9, "lower_mark_eV": -5.7, "upper_mark_eV": -0.7}}, "states_at_the_fermi_level_per_eV_per_atom": 0.31, "mean_states_per_eV_per_atom_in_ranges_from_the_fermi_level": {"−1.5 to 0 eV": 0.59, "−0.3 to 0 eV": 0.32, "0 to 0.3 eV": 0.31, "0 to 1.5 eV": 0.65}, "shares_at_the_fermi_level_percent": {"Ba 5d": 48, "Sn 5p": 33, "Ga 4p": 8, "Sn 5s": 3, "Ga 4s": 2, "the rest": 6}, "states_at_the_fermi_level_per_eV_per_atom_of_its_element": {"Ba 5d": 0.35, "Ga 4s": 0.046, "Ga 4p": 0.18, "Sn 5s": 0.019, "Sn 5p": 0.24}}, "structure": {"cell": {"a": 12.841, "b": 5.107, "c": 16.22, "beta": 109.98}, "sites": [["Ba", "4i", 0.0215, 0, 0.3895], ["Ba", "4i", 0.1039, 0, 0.9217], ["Ba", "4i", 0.2342, 0, 0.2334], ["Ga", "4i", 0.2794, 0, 0.608], ["Sn", "4i", 0.3297, 0, 0.4532], ["Sn", "4i", 0.3966, 0, 0.9222], ["Sn", "4i", 0.4707, 0, 0.7651]], "relaxed_in": "r²SCAN", "starting_structure": "a calculated one from the Alexandria database"}, "ground_state": {"method": "r²SCAN", "program": "our DFT code", "energy_above_hull_meV_per_atom": 46, "magnetic_order": "none"}, "notes_on_the_results": {"notes": ["Within 1.5 eV of the Fermi level the density of states, per eV and atom and averaged over about 0.1 eV, is highest (1.00) at −1.20 eV. It stays above half of that from −1.88 to −0.88 eV, which reaches beyond those 1.5 eV. Within 1.5 eV of the Fermi level it is lowest (0.28) at +0.05 eV."]}, "run_times": {"this_property": ["Our DFT code, r²SCAN single point with density of states, 2 runs (14 atoms, 8×8×8 k-mesh, 14×14×14 k-mesh for the density of states): 4.6 to 5.5 min each on 16 vCPUs (AMD EPYC).", "Of these, the runs added for the analysis of the shells (methods run: r²SCAN) used 74 vCPU-minutes.", "Of these, the runs added for the analysis of the Fermi level (methods run: r²SCAN) used 89 vCPU-minutes.", "A calculation may also rest on runs that weren't added for it."]}}